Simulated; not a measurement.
{"formula": "LaBi2O6", "space_group": "P-31m", "property": "relaxed structure and formation energy", "method": {"name": "r²SCAN", "program": "dft", "known_error": "On oxides and halides in our tests, it missed measured formation enthalpies by 0.07 eV per atom and volumes by 1% on average. Its competing phases and elements may have used any of our builds. Put on one zero, their energies agreed within 0.13 meV per atom in nine of ten, but about one magnetic run in fifty ended in another state."}, "notes": ["A learned potential took the relaxation's first steps, and DFT finished it. No distortion of lower symmetry was looked for, except any that an order of spins or orbitals brings, so the crystal may be unstable against one.", "The values with spin–orbit coupling rest on a further run, with no atom moved. All the others leave it out. In our tests on four compounds of Pb, formation energies lay 0.12 eV per atom below measured enthalpies on average without the coupling, and 0.03 below with it.", "The hull is built from a list of measured and predicted phases of these elements, in the same method. Most of those were relaxed by a learned potential and then loosely by DFT, which in a few left the potential's cell as it was.", "Without spin–orbit coupling, which lowers free atoms of Tl, Pb, Bi and Po, the cohesive energy is too high.", "The states at the Fermi level are averaged over about 0.1 eV.", "The formation energy is relative to double hcp La, rhombohedral Bi and O₂ molecules.", "Our list of phases has no other structure of this formula, so none was compared."], "caution": "Some of these results are doubtful; see the notes after them.", "structure": {"cell": {"a": 5.719, "c": 5.094}, "sites": [["La", "1a", 0, 0, 0], ["Bi", "2d", "1/3", "2/3", 0.5], ["O", "6k", 0.3588, 0, 0.2733]], "relaxed_in": "r²SCAN", "before_relaxation": {"source": "a calculated one from the Alexandria database", "space_group": "P-31m", "cell": {"a": 5.773, "c": 5.151}, "sites": [["La", "1a", 0, 0, 0], ["Bi", "2d", "1/3", "2/3", 0.5], ["O", "6k", 0.3559, 0, 0.2702]]}}, "values": {"formation_energy_eV_per_atom": -1.704, "energy_above_hull_meV_per_atom": 111, "cohesive_energy_eV_per_atom": 4.54, "band_gap_eV": 0.0, "states_at_fermi_level_per_eV_per_atom": 0.41, "unenhanced_sommerfeld_coefficient_mJ_per_K2_per_mol_of_atoms": 0.97, "density_g_per_cm3": 7.51, "volume_Å3_per_atom": 16.03, "magnetic_order": "none", "formation_energy_with_spin_orbit_eV_per_atom": -1.598, "band_gap_with_spin_orbit_eV": 0.0, "states_at_fermi_level_with_spin_orbit_per_eV_per_atom": 0.41, "dimensions_of_bonding": 3, "is_polar": false, "nearest_neighbours_Å": {"Bi–O": 2.17, "La–O": 2.48}, "neighbours": {"La": "6 O at 2.48 Å [LaO₆ octahedron]", "Bi": "6 O at 2.17 Å [BiO₆ octahedron, angles 81 to 94°]", "O": "2 Bi at 2.17 Å (99° apart) and 1 La at 2.48 Å"}, "shortest_distances_of_other_pairs_Å": {"Bi–Bi": 3.3}, "lowest_mixture_of_other_formulas": [{"formula": "LaBiO4", "space_group": "P2_1/c", "share_of_atoms": 0.667, "formation_energy_eV_per_atom": -2.173, "structure_is_from": "our own calculations"}, {"formula": "BiO2", "space_group": "C2/c", "share_of_atoms": 0.333, "formation_energy_eV_per_atom": -1.1, "structure_is_from": "the Materials Project"}], "energy_above_that_mixture_meV_per_atom": 111}, "notes_on_the_results": {"notes": ["Through its 6 O, La shares corners with 12 Bi. Through its 6 O, Bi shares edges with 3 Bi, and corners with 6 La.", "No lower state came from starting with parallel spins.", "By the formula's charges, its Bi has a partly filled s shell, so in the real crystal those ions may split into two valences and open a gap. In our tests BaBiO₃, SrBiO₃ and BiO₂ were metals with one Bi site, but had gaps in lower forms with two."]}, "run_times": {"relaxation_and_ground_state": ["The learned potential PET-MAD, first guess at the structure, which DFT may not use (9 atoms): 13 s on 4 vCPUs (AMD EPYC).", "r²SCAN single point, 5 runs (9 atoms): from 8 s (150 k-points, light settings) to 21 s (768 k-points) on 4 vCPUs (AMD EPYC), summing to 60 s.", "r²SCAN relaxation (9 atoms, 7×7×7 k-mesh, 6 steps): 7 s on 16 vCPUs (AMD EPYC).", "r²SCAN single point with band energies (9 atoms, 392 k-points, bands at 216 k-points): 7 s on 16 vCPUs (AMD EPYC).", "r²SCAN single point with density of states (9 atoms, 150 k-points, 1,200-point k-mesh for the density of states): 16 s on 4 vCPUs (AMD EPYC).", "r²SCAN+SOC single point with density of states (9 atoms, 150 k-points, 1,200-point k-mesh for the density of states): 16 s on 16 vCPUs (AMD EPYC).", "Together these used 14 vCPU-minutes."]}}